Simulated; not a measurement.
{"formula": "Cs(NH3)NH2", "space_group": "Pnma", "property": "point defect", "of": {"defect": "K on Cs's site"}, "method": {"name": "HSE06 supercell at one k-point, with the atoms held where r²SCAN left them after a search in PBEsol, and corrected for its size", "program": "VASP 6.6.1, with our DFT code for the band gap and the permittivities, and pydefect 0.10.1 for the correction", "known_error": "This sort of defect wasn't checked systematically, but donors' levels deeper than 0.1 eV were 0.3 eV from measured ones on average, and anion vacancies' 0.5 eV; it binds localised holes less deeply than our study in r²SCAN, by up to 2 eV in the widest gaps."}, "notes": ["Charges from +2 to −2 were calculated, in a supercell of 128 atoms whose images lie 12.2 Å apart. There, at one mean-value k-point, away from Γ, VASP relaxed 14 defect structures with PBEsol, and then, with r²SCAN, the best at each charge that the defect held. A relaxation stops, often at its first step in the second functional, once it is predicted to gain under 4 meV more in the first or 8 meV in the second, and that gain is counted. One that runs out of steps may have up to 50 meV left. The size correction (after Kumagai and Oba) uses a static permittivity of 5.5 to 9.7 by axis.", "An electron that might trap itself beside it wasn't sought.", "The remaining notes are on the crystal's structure and ground state.", "The gap in r²SCAN is typically 20 to 30% too narrow, by our tests."], "caution": "Some of these results are doubtful; see the notes after them.", "values": {"stable_charges": null, "transition_levels": null}, "structure": {"cell": {"a": 7.167, "b": 5.336, "c": 9.915}, "sites": [["Cs", "4c", 0.2205, 0.25, 0.071], ["N", "4c", 0.1426, 0.25, 0.376], ["N", "4c", 0.4945, 0.25, 0.7398], ["H", "4c", 0.1252, 0.25, 0.4784], ["H", "4c", 0.1362, 0.25, 0.756], ["H", "4c", 0.2849, 0.25, 0.3667], ["H", "8d", 0.0488, 0.5933, 0.2928]], "relaxed_in": "r²SCAN", "starting_structure": "a calculated one from the Materials Project"}, "ground_state": {"method": "r²SCAN", "program": "our DFT code", "energy_above_hull_meV_per_atom": 0, "magnetic_order": "none"}, "notes_on_the_results": {"notes": ["VASP then ran HSE06 on two of the defect's structures and on the perfect cell, with the atoms held. Those are the states that were stable in r²SCAN or might become so, and the hybrid hasn't tested any other charge. The valence-band top is the perfect cell's highest level, moved by r²SCAN's step from its k-point to the true top, and the gap of 3.9 eV is HSE06's by our DFT code.", "Its levels in HSE06 aren't settled, since the study in r²SCAN, with self-interaction taken out, traps a hole on it, and the hybrid binds it less than that study does, and by under 0.6 eV if at all, on a structure from that study.", "Counting from the valence-band top, the study from r²SCAN's energies, in the same gap, has (+1/0) at 0.89 eV. That study's energy at a charge of +1 isn't plain r²SCAN's, whose self-interaction tends to spread a carrier. The trapped hole's energy is taken from its orbital, as calculated in the same structure without that carrier.", "These further numbers aren't settled. By HSE06's own states, at +1 and 0, (+1/0) lies 0.05 eV inside the valence band, and the charge is 0 throughout the gap.", "The remaining notes are on the crystal's structure and ground state.", "Learned potentials relaxed some other structures of this formula and put them higher, and DFT didn't calculate them, so one may still be lower."]}, "run_times": {"this_property": ["Our DFT code, r²SCAN single point (32 atoms, 36 k-points): 10 s on 4 vCPUs (Intel Xeon).", "Our DFT code, HSE06 single point with band energies (32 atoms, 18 k-points, bands at 2 k-points): 38 s on 16 vCPUs (AMD EPYC).", "Our DFT code, r²SCAN single point with band energies (32 atoms, 64 k-points, bands at 4 k-points): 4 s on 16 vCPUs (AMD EPYC).", "Our DFT code, r²SCAN DFPT Γ-point phonons, permittivity and Born charges with their ground state (32 atoms, 36 k-points, further k-points of its own for the field's response): 45 s on 16 vCPUs (AMD EPYC).", "pydefect, finite-size charge corrections, 20 runs: 2 to 9 s each on 4 vCPUs, summing to 65 s.", "Its runs, timed or not, include those on the perfect crystal, and the semilocal search for the defect's structures."]}}